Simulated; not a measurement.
{"formula": "CoSO4", "space_group": "Cmcm", "property": "lattice thermal conductivity", "of": {"temperature_K": 300}, "method": {"name": "the phonons' Boltzmann equation with three-phonon, four-phonon and isotope scattering but none by spins, and wave-like tunnelling between branches, on forces from r²SCAN+U", "program": "The DFT code, phono3py 4.13 and FourPhonon 1.3, with our own scripts for the force constants", "known_error": "In our test of r²SCAN near 300 K on 44 crystals that are bonded in three dimensions, it lay typically 13% above single crystals' measured values and 50% above polycrystals', and one in ten was off by a factor of 2. None of those was a metal or a magnet, or held hydrogen."}, "notes": ["Those differ slightly, which adds to the error of any difference between the runs, and can by itself fail a check.", "The crystal is taken as perfectly ordered, and any mixing of its elements on one kind of site, as in a solid solution, would usually lower the conductivity, and greatly if their masses differ widely.", "The conductivity is a mean over directions, for the perfect lattice as it is at 0 K, whether or not that survives to this temperature.", "The force constants were fitted to the forces in 58 randomly displaced supercells, with Born charges found by perturbation theory with PBEsol+U, on the crystal as relaxed in that, with a U of 3.32 eV on Co.", "The forces are those of the antiferromagnetic state that was calculated, at 0 K. Heat that the spins carry is left out, and so is their scattering of phonons. That scattering would lower the lattice's part, above all where the spins are disordered. In our test at 300 K, MnF₂, MnO and MnTe, and NiO and Fe₂O₃ with a U, came out at 0.7 to 1.4 times their measured conductivities, but Cr₂O₃ at 3.4 times.", "The strongest bonds set the cubic forces' share, which says little of a loosely held atom.", "The carriers' medians are weighted by the heat that each mode carries, and that of the free path needn't be the product of the other two. These medians follow whichever modes still carry the heat, so more scattering can raise them.", "Branches are counted from the lowest at each wavevector.", "The phonons' mesh has 630 wavevectors, and a listed mode's share of the heat is that of all its equivalent wavevectors together. The modes nearest Γ also stand for the longer waves that the mesh misses, so their shares, and those of the lowest frequencies, depend on the mesh.", "Tunnelling between branches is in the conductivity, and is left out of the shares of the heat and of the medians.", "The grains' walls are taken to scatter every phonon. The values by axis within one grain have the bulk crystal's tunnelling.", "An element's sites are numbered in the order in which the structure lists them.", "The heat capacity and the diffusivity too are the vibrations' alone.", "Wavevectors q are in the reciprocal axes of the conventional cell. After ≡ comes the shortest equivalent one.", "The remaining notes are on the crystal's structure and ground state.", "In our tests on oxides, the gap in r²SCAN with a U missed measured ones by 0.5 eV on average, and was about as often too wide as too narrow.", "r²SCAN+U can choose the wrong magnetic order, or give one to a crystal that really has none."], "structure": {"cell": {"a": 5.19, "b": 7.905, "c": 6.536}, "sites": [["Co", "4a", 0, 0, 0], ["S", "4c", 0, 0.3508, 0.25], ["O", "8f", 0, 0.2503, 0.0624], ["O", "8g", 0.2348, 0.4616, 0.25]], "relaxed_in": "r²SCAN+U (U = 2.3 eV on Co)", "starting_structure": "a calculated one from the Materials Project"}, "values": {"conductivity_W_per_m_K": 6.5, "conductivity_by_axis_W_per_m_K": {"a": 8.0, "b": 5.8, "c": 5.5}, "isotopically_pure_conductivity_W_per_m_K": 6.5, "conductivity_in_100_nm_grains_W_per_m_K": 4.9, "conductivity_by_axis_within_one_100_nm_grain_W_per_m_K": {"a": 6.5, "b": 3.9, "c": 4.4}, "frequency_below_which_heat_is_carried_in_100_nm_grains_cm-1": {"50%": 103, "90%": 219}, "percent_of_heat_by_the_lowest_three_branches_in_100_nm_grains": 62, "lattice_thermal_diffusivity_mm2_per_s": 2.7, "isochoric_heat_capacity_MJ_per_m3_K": 2.41, "heat_carriers": {"median_free_path_nm": 17, "median_speed_km_per_s": 3.1, "median_lifetime_ps": 5.0, "percent_of_heat_capacity_that_carries_half_the_heat": 2.1}, "frequency_below_which_heat_is_carried_cm-1": {"50%": 88, "90%": 200}, "percent_of_heat_by_frequency_cm-1": {"0 to 50": 24, "50 to 100": 33, "100 to 150": 21, "150 to 200": 11, "200 to 250": 5, "250 to 300": 2, "over 300": 4}, "percent_of_heat_by_branch": {"1": 26, "2": 20, "3": 24, "4": 6, "5": 3, "6": 3, "7 to 36": 18}, "modes_that_carry_the_most_heat": [{"branch": 3, "at": "q = (0, 1/5, 0)", "equivalent_wavevectors": 2, "frequency_cm-1": 48, "speed_km_per_s": 5.7, "lifetime_ps": 46, "percent_of_heat": 4.8}, {"branch": 1, "at": "q = (1/9, 0, 1/7)", "equivalent_wavevectors": 4, "frequency_cm-1": 33, "speed_km_per_s": 3.2, "lifetime_ps": 56, "percent_of_heat": 2.7}, {"branch": 3, "at": "q = (1/9, 1/5, 0)", "equivalent_wavevectors": 4, "frequency_cm-1": 68, "speed_km_per_s": 6.3, "lifetime_ps": 10, "percent_of_heat": 2.1}, {"branch": 2, "at": "q = (1/9, 1/5, 0)", "equivalent_wavevectors": 4, "frequency_cm-1": 41, "speed_km_per_s": 3.6, "lifetime_ps": 26, "percent_of_heat": 1.7}, {"branch": 3, "at": "q = (1/9, 0, 0)", "equivalent_wavevectors": 2, "frequency_cm-1": 53, "speed_km_per_s": 7.3, "lifetime_ps": 12, "percent_of_heat": 1.7}, {"branch": 1, "at": "q = (0, 1/5, 1/7)", "equivalent_wavevectors": 4, "frequency_cm-1": 36, "speed_km_per_s": 3.3, "lifetime_ps": 29, "percent_of_heat": 1.6}, {"branch": 3, "at": "q = (0, 0, 1/7)", "equivalent_wavevectors": 2, "frequency_cm-1": 38, "speed_km_per_s": 5.1, "lifetime_ps": 23, "percent_of_heat": 1.6}, {"branch": 1, "at": "q = (1/9, 1/5, 1/7)", "equivalent_wavevectors": 8, "frequency_cm-1": 42, "speed_km_per_s": 3.2, "lifetime_ps": 17, "percent_of_heat": 1.6}], "heat_capacity_weighted_anharmonic_linewidth_percent_of_frequency": 2.0, "cubic_forces_at_classical_thermal_displacements_percent_of_harmonic": 13, "four_phonon_percent_of_heat_carrying_phonons_scattering": 10, "tunnelling_percent_of_conductivity": 4}, "ground_state": {"method": "r²SCAN+U", "program": "dft", "energy_above_hull_meV_per_atom": 0, "magnetic_order": "antiferromagnetic"}, "notes_on_the_results": {"notes": ["The conductivity would be 12% higher without four-phonon scattering, and 1% higher in the relaxation-time approximation.", "Our own correction for the longest sound waves, which phono3py's mesh samples poorly, gives 12% of the conductivity.", "Tunnelling isn't calculated again for the mean values without four-phonon scattering, with one isotope of each element and in grains, but is held at 0.28 W/(m K).", "By the fitted force constants, the lowest optical mode at Γ is 124 cm⁻¹, moving the atoms mostly along a, with 96% of its kinetic energy on Co; and the lowest mode of the waves that double the cell, at the zone-boundary point q = (1, 0, 0) ≡ (0, 1, 0), is 77 cm⁻¹, moving the atoms mostly along a, with 63% of its kinetic energy on Co and 27% on O (27% on O2). But a separate calculation by frozen waves gave 95 cm⁻¹ for the lowest optical mode at Γ. So at least one of the two calculations is off there, and the conductivity may be too.", "A separate calculation of its harmonic spectrum, by frozen waves, found no imaginary mode at its own wavevectors."]}, "run_times": {"this_property": ["Drawing of randomly displaced supercells: 2 s on 4 vCPUs (AMD EPYC).", "r²SCAN+U single point, 61 runs (spin-polarised): from 60 s (72 atoms, 4 k-points) to 6.5 min (120 atoms, 4 k-points) on 16 vCPUs (AMD EPYC), summing to 2.5 h.", "r²SCAN+U single point (72 atoms, 6 k-points, spin-polarised): 13 min on 16 vCPUs (AMD EPYC).", "PBEsol+U single point, 4 runs (24 atoms, spin-polarised): from 7 s (24 k-points, light settings) to 11 s (36 k-points) on 4 vCPUs (AMD EPYC), summing to 37 s.", "PBEsol+U single point (24 atoms, 144 k-points, spin-polarised): 11 s on 16 vCPUs (AMD EPYC).", "PBEsol+U search for the lowest filling of the orbitals, 2 runs (24 atoms, 12 k-points, spin-polarised, light settings): 6 to 39 s each on 4 vCPUs (AMD EPYC).", "PBEsol+U relaxation (24 atoms, 36 k-points, spin-polarised, 6 steps): 19 s on 16 vCPUs (AMD EPYC).", "PBEsol+U single point with band energies, 2 runs (24 atoms, 144 k-points, spin-polarised): 15 s (bands at 26 k-points) and 19 s (bands at 72 k-points) on 16 vCPUs (AMD EPYC).", "PBEsol+U DFPT permittivity and Born charges with their ground state (24 atoms, 60 k-points, spin-polarised): 3.9 min on 16 vCPUs (AMD EPYC).", "phono3py and FourPhonon, phonon Boltzmann transport with three-phonon scattering and randomly sampled four-phonon processes, after a fit of force constants to given forces (12 atoms, 630 three-phonon q-points): 3.1 min on 16 vCPUs (Intel Xeon).", "Together these used 46 vCPU-hours."]}}